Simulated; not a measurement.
{"formula": "Pd2Pt", "space_group": "I4/mmm", "property": "electric field gradients and quadrupole couplings", "method": {"name": "r²SCAN", "program": "our DFT code", "known_error": "These runs use our DFT code's usual PAW data, as the ground state did."}, "notes": ["The gradients are for atoms at rest. Vzz is the tensor's principal value of largest size. A coupling is the size of eQVzz/h, for the isotope's tabulated quadrupole moment Q (Stone, IAEA, INDC(NDS)-0833, 2021).", "Spin–orbit coupling is left out, which can move the gradients at and beside Pt. In our tests it moved some heavy elements' by next to nothing, and Bi's in Bi₂Se₃ by over half.", "We haven't compared a gradient at Pt with measurement, so the known error doesn't cover it.", "The gradients are those of the magnetic state, whose order, uneven filling of the orbitals or slight distortion can give a site a gradient or an asymmetry that the structure's symmetry forbids. Where it makes a site's atoms differ, the largest is given. An NQR line leaves out the hyperfine field of that order, which would split it.", "The remaining notes are on the crystal's structure and ground state.", "The magnetic orders were compared without spin–orbit coupling, which is strong on Pt, and can change which is lowest."], "caution": "Some of these results are doubtful; see the notes after them.", "values": {"sites": {"Pd": {"Vzz_1e21_V_per_m2": 0.2, "asymmetry": 0.0, "isotope": "105Pd", "quadrupole_coupling_size_MHz": 3.11, "highest_NQR_line_MHz": 0.934}, "Pt": {"Vzz_1e21_V_per_m2": -0.47, "asymmetry": 0.0, "Vzz_axis": "along c"}}}, "structure": {"cell": {"a": 2.763, "c": 11.838}, "sites": [["Pd", "4e", 0, 0, 0.3333], ["Pt", "2a", 0, 0, 0]], "relaxed_in": "r²SCAN", "starting_structure": "a calculated one from the Alexandria database"}, "ground_state": {"method": "r²SCAN", "program": "our DFT code", "energy_above_hull_meV_per_atom": 12, "magnetic_order": "ferromagnetic"}, "notes_on_the_results": {"notes": ["By Löwdin's projections in our DFT code, Pt's d orbitals hold 8.96 electrons, and dxy + dx²−y² − (dxz + dyz)/2 − dz² is −0.05, with z along the axis of Vzz. These counts move charge from anions to cations, so they compare only between sites with like neighbours, and to about 0.03 electron. A positive imbalance makes Vzz more positive, but uneven p orbitals, which aren't counted, often outweigh it.", "The gradient at Pd and Pt is what is left of large parts that cancel. In our repeats of gradients over 0.3 × 10²¹ V/m² that passed our other checks, our DFT code's and VASP's sizes differed by over a quarter at 3 of 36 sites of Pd.", "At Pd, a coarser mesh of k-points may change the gradient by up to a quarter, or by 0.04 × 10²¹ V/m² where it is small.", "The remaining notes are on the crystal's structure and ground state.", "DFT often gives a metal weak moments that the real one lacks, so this one's may not be real.", "Spin–orbit coupling takes the ground state's largest spin moment from 0.43 to 0.27 μB."]}, "run_times": {"this_property": ["Our DFT code, r²SCAN single point with electric field gradients, 3 runs (3 atoms, 24,696 k-points, spin-polarised): 44 to 78 s each on 16 vCPUs (Intel Xeon), summing to 3.0 min.", "Our DFT code, r²SCAN search for the lowest filling of the orbitals with electric field gradients (3 atoms, 24,696 k-points, spin-polarised): 86 s on 16 vCPUs (Intel Xeon).", "Our DFT code, r²SCAN single point with electric field gradients on a coarser k-mesh as a check (3 atoms, 9,000 k-points, spin-polarised): 72 s on 4 vCPUs (Intel Xeon).", "Our DFT code, r²SCAN single point (3 atoms, 4,608 k-points, spin-polarised): 49 s on 4 vCPUs (AMD EPYC).", "Together these used 78 vCPU-minutes."]}}